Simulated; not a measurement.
{"formula": "YSc2Ir9", "space_group": "R-3m", "property": "electric field gradients and quadrupole couplings", "method": {"name": "r²SCAN", "program": "dft", "known_error": "These runs use's own PAW data, which differ from the ground state's."}, "notes": ["The gradients are for atoms at rest. Vzz is the tensor's principal value of largest size. A coupling is the size of eQVzz/h, for the isotope's tabulated quadrupole moment Q (Stone, IAEA, INDC(NDS)-0833, 2021). A site's number counts its element's sites in the structure's order.", "Spin–orbit coupling is left out, which can move the gradients at and beside Ir. In our tests it moved some heavy elements' by next to nothing, and Bi's in Bi₂Se₃ by over half."], "caution": "Some of these results are doubtful; see the notes after them.", "values": {"sites": {"Y": {"Vzz_1e21_V_per_m2": 10.1, "asymmetry": 0.0}, "Sc": {"Vzz_1e21_V_per_m2": 1.42, "asymmetry": 0.0, "isotope": "45Sc", "quadrupole_coupling_size_MHz": 7.56, "highest_NQR_line_MHz": 1.62}, "Ir1": {"Vzz_1e21_V_per_m2": -21.9, "asymmetry": 0.0, "Vzz_axis": "along c", "isotope": "191Ir", "quadrupole_coupling_size_MHz": 433, "highest_NQR_line_MHz": 216}, "Ir2": {"Vzz_1e21_V_per_m2": -8.78, "asymmetry": 0.0, "Vzz_axis": "along c", "isotope": "191Ir", "quadrupole_coupling_size_MHz": 173, "highest_NQR_line_MHz": 86.6}, "Ir3": {"Vzz_1e21_V_per_m2": -17.8, "asymmetry": 0.4, "Vzz_axis": "at 36° to its shortest bond (to Ir)", "isotope": "191Ir", "quadrupole_coupling_size_MHz": 351, "highest_NQR_line_MHz": 180}}}, "structure": {"cell": {"a": 5.212, "c": 25.815}, "sites": [["Y", "3a", 0, 0, 0], ["Sc", "6c", 0, 0, 0.1392], ["Ir", "3b", 0, 0, 0.5], ["Ir", "6c", 0, 0, 0.3337], ["Ir", "18h", 0.1656, 0.8344, 0.2494]], "relaxed_in": "r²SCAN", "starting_structure": "a calculated one from the Alexandria database"}, "ground_state": {"method": "r²SCAN", "program": "dft", "energy_above_hull_meV_per_atom": 74, "magnetic_order": "none"}, "notes_on_the_results": {"notes": ["By Löwdin's projections in the DFT code, Ir1's d orbitals hold 7.97 electrons, and dxy + dx²−y² − (dxz + dyz)/2 − dz² is +0.22, with z along the axis of Vzz; Ir2's d orbitals hold 7.99 electrons, and dxy + dx²−y² − (dxz + dyz)/2 − dz² is +0.38, with z along the axis of Vzz; Ir3's d orbitals hold 7.94 electrons, and dxy + dx²−y² − (dxz + dyz)/2 − dz² is +0.22, with z along the axis of Vzz. These counts move charge from anions to cations, so they compare only between sites with like neighbours, and to about 0.03 electron. A positive imbalance makes Vzz more positive, but uneven p orbitals, which aren't counted, often outweigh it.", "The gradient at Ir1, Ir2 and Ir3 is less sure than the known error says.", "At Y and Sc, a coarser mesh of k-points may change the gradient by up to a quarter, or by 0.04 × 10²¹ V/m² where it is small."]}, "run_times": {"this_property": ["r²SCAN single point with electric field gradients (12 atoms, 864 k-points): 2.0 min on 4 vCPUs (Intel Xeon).", "r²SCAN single point with electric field gradients on a coarser k-mesh as a check (12 atoms, 500 k-points): 25 s on 4 vCPUs (Intel Xeon).", "r²SCAN single point (12 atoms, 500 k-points): 64 s on 4 vCPUs (Intel Xeon).", "Together these used 14 vCPU-minutes."]}}